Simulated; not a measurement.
{"formula": "PbCuAsS3", "space_group": "Pmn2_1", "property": "relaxed structure and ground state", "method": {"name": "LAK", "program": "VASP 6.6.1", "in_general": "The crystal is relaxed with density functional theory in VASP, a plane-wave PAW code, using LAK, a meta-GGA functional, with spin. DFT starts from a learned potential's guess (PET-MAD or PET-OMat) where that lies near the starting structure, and from the starting structure too where the guess goes far. A few collinear magnetic orders are tried wherever a moment survives, and the relaxation keeps the starting symmetry unless such an order lowers it. All this is at 0 K, for perfectly ordered crystals, without zero-point energy, spin–orbit coupling, a Hubbard U or long-range dispersion forces. VASP gives the energies, forces and stresses, and our own optimiser moves the atoms and the cell, with the stress corrected for the finite cutoff.", "caveats": ["Spin–orbit coupling, which is left out, may narrow or close this gap. In our tests on 186 insulators with lead, pooled over methods from PBE and r²SCAN to hybrids and G₀W₀, it took 0.3 eV off the gap in the median, and up to 1.4."]}, "values": {"volume_Å3_per_atom": 24.96, "density_g_per_cm3": 4.9, "formation_energy_eV_per_atom": -0.446, "band_gap_eV": 1.09, "least_direct_gap_eV": 1.11, "magnetic_order": "none"}, "structure": {"cell": {"a": 7.743, "b": 8.4, "c": 9.211}, "sites": [["Pb", "2a", 0, 0.0398, 0], ["Pb", "2a", 0, 0.4146, 0.3103], ["Cu", "4b", 0.2367, 0.2315, 0.7272], ["As", "2a", 0, -0.0043, 0.4662], ["As", "2a", 0, 0.572, 0.8781], ["S", "2a", 0, 0.2394, 0.5763], ["S", "2a", 0, 0.7162, 0.0928], ["S", "4b", 0.2216, 0.0351, 0.3066], ["S", "4b", 0.2245, 0.4026, 0.9275]], "relaxed_in": "LAK", "starting_structure": "a measured one from the Crystallography Open Database", "before_relaxation": {"space_group": "Pmn2_1", "cell": {"a": 7.634, "b": 8.076, "c": 8.737}, "sites": [["Pb", "2a", 0, 0.0537, 0], ["Pb", "2a", 0, 0.421, 0.3134], ["Cu", "4b", 0.2411, 0.2257, 0.7348], ["As", "2a", 0, 0.0041, 0.4646], ["As", "2a", 0, 0.5632, 0.8809], ["S", "2a", 0, 0.2515, 0.5863], ["S", "2a", 0, 0.722, 0.0997], ["S", "4b", 0.2247, 0.0587, 0.3013], ["S", "4b", 0.2294, 0.3958, 0.9507]]}}, "measured": ["Measured at an unlisted temperature: a = 7.634 Å, b = 8.076 Å and c = 8.737 Å (Edenharter et al., Zeitschrift für Kristallographie 131, 397, 1970; COD 9008199). The relaxed volume is 11.2% larger. In the measured cell, the relaxed fractional coordinates put every atom within 0.22 Å of its measured place."], "notes_on_the_results": {"notes": ["Relaxed PbCuAsS₃: space group Pmn2_1, 24 atoms in the primitive cell, 24.96 Å³ per atom, 4.90 g/cm³", "Neighbours: Pb1 has 5 S (1 at 2.85, 2 at 2.87 and 2 at 3.30 Å) [2 more S at 3.57 Å]. Pb2 has 4 S (2 at 2.84, 1 at 2.86 and 1 at 3.23 Å) [PbS₄, all to one side, with angles of 79, 87, 97 and 159°; 2 more S at 3.62 Å]. Cu has 4 S at 2.30 to 2.43 Å [CuS₄ tetrahedron, angles 102 to 115°]. As1 and As2 have 3 S at 2.28 to 2.32 Å [AsS₃ trigonal pyramid]. S1 has 1 As at 2.28 Å, 2 Cu at 2.30 Å and 1 Pb at 2.86 Å. S2 has 1 As at 2.32 Å, 2 Cu at 2.43 Å and 2 Pb at 2.85 and 3.23 Å. S3 has 1 As at 2.28 Å, 1 Cu at 2.38 Å (As–S–Cu 99°) and 2 Pb at 2.87 and 3.30 Å. S4 has 1 As at 2.29 Å, 1 Cu at 2.34 Å (As–S–Cu 105°) and 1 Pb at 2.84 Å. The shortest Pb–Cu distance is 3.50 Å and Cu–Cu 3.67 Å.", "Formation energy: −0.446 eV per atom, from fcc Pb (space group Fm-3m), fcc Cu (space group Fm-3m), grey As (space group R-3m) and orthorhombic S₈ (space group Fddd).", "Magnetism: no moments survive from a start with parallel spins.", "Band gap (LAK): 1.09 eV, indirect, from Γ to a point near k = (0, 0.19, 0). At their nearest, the two edges' k-points lie 0.14 Å⁻¹ apart. The least direct gap is 1.11 eV, at a point near k = (0, 0.1, 0). Spin–orbit coupling, which is left out, may narrow or close this gap. In our tests on 186 insulators with lead, pooled over methods from PBE and r²SCAN to hybrids and G₀W₀, it took 0.3 eV off the gap in the median, and up to 1.4. Here k is in the reciprocal axes of the conventional cell."]}, "run_times": {"this_calculation": ["The learned potential PET-MAD, first guess at the structure, which DFT may not use (24 atoms): 19 s on 4 vCPUs (AMD EPYC).", "VASP, LAK single point (24 atoms, 8 k-points, spin-polarised, light settings): 12 min on 4 vCPUs (AMD EPYC).", "VASP, LAK single point (24 atoms, 36 k-points): 5.1 min on 16 vCPUs (Intel Xeon).", "The learned potential PET-OMat, finite-difference Hessian to precondition DFT's relaxation (24 atoms): 11 s on 4 vCPUs (AMD EPYC).", "VASP, LAK relaxation (24 atoms, 8 k-points, 9 steps): 22 min on 16 vCPUs (Intel Xeon).", "VASP, LAK single point with band energies (24 atoms, 3×3×3 k-mesh, bands at 60 k-points): 17 min on 16 vCPUs (Intel Xeon).", "Together these used 13 vCPU-hours."]}}